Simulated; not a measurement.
{"formula": "Ti4RhIr2", "space_group": "R-3m", "property": "Mössbauer parameters", "of": {"nucleus": "193Ir"}, "method": {"name": "r²SCAN", "program": "dft", "known_error": "These runs use's own PAW data, which differ from the ground state's."}, "notes": ["Spin–orbit coupling is left out, which can move the gradients at and beside Ir. In our tests it moved some heavy elements' by next to nothing, and Bi's in Bi₂Se₃ by over half."], "values": {"sites": {"Ir": {"isomer_shift_mm_per_s": 2.54, "quadrupole_splitting_mm_per_s": 0.42, "Vzz_1e21_V_per_m2": 2.7, "asymmetry": 0, "Vzz_axis": "along c (towards a neighbouring Ti)"}}}, "structure": {"cell": {"a": 4.327, "c": 20.97}, "sites": [["Ti", "6c", 0, 0, 0.1297], ["Ti", "6c", 0, 0, 0.3809], ["Rh", "3a", 0, 0, 0], ["Ir", "6c", 0, 0, 0.2522]], "relaxed_in": "r²SCAN", "starting_structure": "a calculated one from the Alexandria database"}, "ground_state": {"method": "r²SCAN", "program": "dft", "energy_above_hull_meV_per_atom": 39, "magnetic_order": "none"}, "notes_on_the_results": {"notes": ["The parameters are for atoms at rest. Velocities are for the γ ray of 73 keV. The splitting has the sign of eQVzz, for the ground level's tabulated quadrupole moment Q of +751 mb (Stone, IAEA, INDC(NDS)-0833, 2021).", "By Löwdin's projections in the DFT code, Ir's d orbitals hold 7.98 electrons, and dxy + dx²−y² − (dxz + dyz)/2 − dz² is 0.00, with z along the axis of Vzz. These counts move charge from anions to cations, so they compare only between sites with like neighbours, and to about 0.03 electron. A positive imbalance makes Vzz more positive, but uneven p orbitals, which aren't counted, often outweigh it.", "The isomer shift is against Ir metal, from the density at the nucleus by a straight line that is fitted to the measured shifts of 7 sites. So few sites make the known error itself unsure, and five of them are complex ions, which we calculated in salts of our own choice."]}, "run_times": {"this_property": ["r²SCAN single point with electric field gradients (7 atoms, 4,000 k-points): 2.1 min on 4 vCPUs (Intel Xeon).", "r²SCAN single point with electric field gradients on a coarser k-mesh as a check (7 atoms, 1,728 k-points): 41 s on 4 vCPUs (Intel Xeon).", "r²SCAN single point (7 atoms, 864 k-points): 19 s on 4 vCPUs (AMD EPYC).", "Together these used 13 vCPU-minutes."]}}